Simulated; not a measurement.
{"formula": "Ba2As2O7", "space_group": "P-1", "property": "spin–orbit splittings at the band edges", "method": {"name": "r²SCAN with spin–orbit coupling", "program": "dft", "known_error": "In our tests on 11 semiconductors with no atom heavier than tellurium, r²SCAN's split-off energies were typically 5% under the measured ones (in Carrier and Wei, arXiv:cond-mat/0403409), while its gaps are usually too narrow, and its spin splittings have had only one test against measurement (Sakano et al., arXiv:1205.3005)."}, "notes": ["The bands, and so the gap, were made self-consistent with spin–orbit coupling, with no atom moved.", "The crystal has an inversion, which with time reversal keeps every level twofold, so no band's spins are split.", "Coordinates of k are in the reciprocal axes of the conventional cell.", "The remaining notes are on the crystal's structure and ground state.", "The gap in r²SCAN is typically 20 to 30% too narrow, by our tests."], "values": {"r²SCAN_gap_without_the_coupling_eV": 4.4, "r²SCAN_gap_with_the_coupling_eV": 4.4, "valence_top_at": "near k = (0.25, 0.08, −0.33)", "conduction_bottom_at": "Γ", "valence_spin_splitting_meV": 0, "valence_spin_splitting_coefficient_α_eV_Å": 0, "conduction_spin_splitting_meV": 0, "conduction_spin_splitting_coefficient_α_eV_Å": 0}, "structure": {"cell": {"a": 7.419, "b": 7.428, "c": 13.404, "alpha": 86.84, "beta": 82.93, "gamma": 89.55}, "sites": [["Ba", "2i", 0.1249, 0.1494, 0.3615], ["Ba", "2i", 0.2667, 0.2637, 0.6524], ["Ba", "2i", 0.2848, 0.8294, 0.8606], ["Ba", "2i", 0.3334, 0.5864, 0.1565], ["As", "2i", 0.1936, 0.3408, 0.9135], ["As", "2i", 0.2014, 0.0743, 0.1075], ["As", "2i", 0.2012, 0.6826, 0.4105], ["As", "2i", 0.3995, 0.7323, 0.6044], ["O", "2i", 0.025, 0.0139, 0.1925], ["O", "2i", 0.0237, 0.8156, 0.4474], ["O", "2i", 0.0318, 0.4262, 0.8502], ["O", "2i", 0.0868, 0.2072, 0.019], ["O", "2i", 0.1324, 0.5069, 0.3535], ["O", "2i", 0.2553, 0.8939, 0.6461], ["O", "2i", 0.285, 0.5986, 0.5234], ["O", "2i", 0.3047, 0.9036, 0.0495], ["O", "2i", 0.319, 0.4993, 0.9573], ["O", "2i", 0.3343, 0.2017, 0.846], ["O", "2i", 0.3388, 0.21, 0.1601], ["O", "2i", 0.3619, 0.802, 0.3381], ["O", "2i", 0.4075, 0.1992, 0.4615], ["O", "2i", 0.422, 0.5827, 0.7006]], "relaxed_in": "r²SCAN", "starting_structure": "a calculated one from the Materials Project"}, "ground_state": {"method": "r²SCAN", "program": "dft", "energy_above_hull_meV_per_atom": 0, "magnetic_order": "none"}, "notes_on_the_results": {"notes": ["Without the coupling, neither edge is a threefold level that lies clear of the other bands, so no split-off energy is given."]}, "run_times": {"this_property": ["r²SCAN+SOC single point with band energies (44 atoms, 18 k-points, with a search for the band edges over many further k-points): 64 s on 16 vCPUs (AMD EPYC)."]}}